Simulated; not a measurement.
{"series": "Re adatoms on metals' fcc (110) faces", "what_changes": "the substrate's metal", "about": "These values are gathered from the members' own records, and the series may have further members that aren't given here. A pair of members is compared in the methods that have both. The methods disagree on it if two put it in opposite orders, each by more than any stated margin, and it's otherwise too close to tell if one is within that margin. Signs are counted likewise. A percentage is null where the mean size is within the margin. Agreement between methods doesn't show that they're right.", "quantities": [{"quantity": "adsorption energy, in eV", "methods_and_checks": ["Plane-wave PAW in the DFT code. Sites and paths were searched on a learned potential that was corrected to each member's first method, and were converged in every semilocal one, while any hybrid's values are single points. An adsorption energy is from the clean slab and the free atom, and is negative where the atom binds. Against 26 measured adsorption energies of metal atoms, nearly all on metals, r²SCAN+rVV10's median error is 26% (0.53 eV; always guessing the measured median gives 15%), and it binds too strongly in 21. That misses our mark of 10%."], "members": [{"member": "Al(110)", "note": "Its own record lists a doubt, and the adatom is only metastable on the surface. A rearranged structure has an adsorption energy of -7.66 eV in r²SCAN+rVV10.", "r²SCAN+rVV10": -6.418, "PBEsol": -7.419, "RPBE": -5.903}, {"member": "Cu(110)", "note": "Its own record lists a doubt, and the adatom is only metastable on the surface. A rearranged structure has an adsorption energy of -4.74 eV in r²SCAN+rVV10.", "r²SCAN+rVV10": -4.025, "PBEsol": -4.6, "RPBE": -3.166}, {"member": "Rh(110)", "note": "Its own record lists a doubt, and the adatom is only metastable on the surface. A rearranged structure has an adsorption energy of -8.28 eV in PBEsol.", "PBEsol": -7.303, "r²SCAN+rVV10": -6.316, "RPBE": -5.617}, {"member": "Ag(110)", "note": "Its own record lists a doubt, and the adatom is only metastable on the surface. A rearranged structure has an adsorption energy of -3.55 eV in r²SCAN+rVV10.", "r²SCAN+rVV10": -2.991, "PBEsol": -3.413, "RPBE": -2.122}, {"member": "Ir(110)", "note": "Its own record lists a doubt.", "PBEsol": -7.711, "r²SCAN+rVV10": -6.891, "RPBE": -6.019}], "agreement": {"margin": 0.02, "all methods": {"on_each_member's_sign": {"agree": 5, "disagree": 0}, "on_each_pair's_order": {"agree": 10, "disagree": 0}}, "PBEsol against r²SCAN+rVV10": {"on_each_member's_sign": {"agree": 5, "disagree": 0}, "on_each_pair's_order": {"agree": 10, "disagree": 0}, "mean_difference": -0.761, "mean_absolute_difference_as_percent_of_the_mean_size": 14.3, "mean_absolute_difference_in_changes_between_members_as_percent_of_their_mean_size": 15.4}, "RPBE against r²SCAN+rVV10": {"on_each_member's_sign": {"agree": 5, "disagree": 0}, "on_each_pair's_order": {"agree": 10, "disagree": 0}, "mean_difference": 0.763, "mean_absolute_difference_as_percent_of_the_mean_size": 14.3, "mean_absolute_difference_in_changes_between_members_as_percent_of_their_mean_size": 8.7}}}, {"quantity": "barrier for hopping, in any other direction, in eV", "methods_and_checks": ["Plane-wave PAW in the DFT code. Sites and paths were searched on a learned potential that was corrected to each member's first method, and were converged in every semilocal one, while any hybrid's values are single points. A barrier for hopping is the highest saddle on the lowest route that was found from the adatom's lowest site to a copy of it, less that site's energy. On flat faces, mostly of metals, r²SCAN+rVV10's barriers have a median error of 26% against 87 measurements, which misses our mark of 20%."], "members": [{"member": "Cu(110)", "note": "Its own record lists a doubt, and the adatom is only metastable on the surface. A rearranged structure has an adsorption energy of -4.74 eV in r²SCAN+rVV10.", "r²SCAN+rVV10": 1.601, "PBEsol": 2.097, "RPBE": 1.497}, {"member": "Ag(110)", "note": "Its own record lists a doubt, and the adatom is only metastable on the surface. A rearranged structure has an adsorption energy of -3.55 eV in r²SCAN+rVV10.", "r²SCAN+rVV10": 1.203, "PBEsol": 1.546, "RPBE": 1.027}, {"member": "Ir(110)", "note": "Its own record lists a doubt.", "PBEsol": 2.096, "r²SCAN+rVV10": 1.829, "RPBE": 1.706}], "agreement": {"margin": 0.02, "all methods": {"on_each_member's_sign": {"agree": 3, "disagree": 0}, "on_each_pair's_order": {"agree": 2, "disagree": 0, "too_close_to_tell": 1}}, "PBEsol against r²SCAN+rVV10": {"on_each_member's_sign": {"agree": 3, "disagree": 0}, "on_each_pair's_order": {"agree": 2, "disagree": 0, "too_close_to_tell": 1}, "mean_difference": 0.369, "mean_absolute_difference_as_percent_of_the_mean_size": 23.9, "mean_absolute_difference_in_changes_between_members_as_percent_of_their_mean_size": 36.6}, "RPBE against r²SCAN+rVV10": {"on_each_member's_sign": {"agree": 3, "disagree": 0}, "on_each_pair's_order": {"agree": 3, "disagree": 0}, "mean_difference": -0.134, "mean_absolute_difference_as_percent_of_the_mean_size": 8.7, "mean_absolute_difference_in_changes_between_members_as_percent_of_their_mean_size": 11.5}}}, {"quantity": "barrier for exchange with a surface atom, in eV", "methods_and_checks": ["Plane-wave PAW in the DFT code. Sites and paths were searched on a learned potential that was corrected to each member's first method, and were converged in every semilocal one, while any hybrid's values are single points. In an exchange the adatom takes a surface atom's place, and that atom becomes the adatom. On flat faces, mostly of metals, r²SCAN+rVV10's barriers have a median error of 26% against 87 measurements, which misses our mark of 20%."], "members": [{"member": "Cu(110)", "note": "Its own record lists a doubt, and the adatom is only metastable on the surface. A rearranged structure has an adsorption energy of -4.74 eV in r²SCAN+rVV10.", "r²SCAN+rVV10": 0.103, "PBEsol": 0.144, "RPBE": 0.076}, {"member": "Ag(110)", "note": "Its own record lists a doubt, and the adatom is only metastable on the surface. A rearranged structure has an adsorption energy of -3.55 eV in r²SCAN+rVV10.", "r²SCAN+rVV10": 0.08, "PBEsol": 0.11, "RPBE": 0.055}, {"member": "Ir(110)", "note": "Its own record lists a doubt.", "PBEsol": 0.914, "r²SCAN+rVV10": 0.852, "RPBE": 0.803}], "agreement": {"margin": 0.02, "all methods": {"on_each_member's_sign": {"agree": 3, "disagree": 0}, "on_each_pair's_order": {"agree": 3, "disagree": 0}}, "PBEsol against r²SCAN+rVV10": {"on_each_member's_sign": {"agree": 3, "disagree": 0}, "on_each_pair's_order": {"agree": 3, "disagree": 0}, "mean_difference": 0.0443, "mean_absolute_difference_as_percent_of_the_mean_size": 12.9, "mean_absolute_difference_in_changes_between_members_as_percent_of_their_mean_size": 4.1}, "RPBE against r²SCAN+rVV10": {"on_each_member's_sign": {"agree": 3, "disagree": 0}, "on_each_pair's_order": {"agree": 3, "disagree": 0}, "mean_difference": -0.0337, "mean_absolute_difference_as_percent_of_the_mean_size": 9.8, "mean_absolute_difference_in_changes_between_members_as_percent_of_their_mean_size": 3.1}}}]}